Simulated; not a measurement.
{"series": "on bare monoclinic HfO₂(-111): ZrL₄ dissociates at its bond to L", "what_changes": "the ligand L", "about": "These values are gathered from the members' own records, and the series may have further members that aren't given here. A pair of members is compared in the methods that have both. The methods disagree on it if two put it in opposite orders, each by more than any stated margin, and it's otherwise too close to tell if one is within that margin. Signs are counted likewise. A percentage is null where the mean size is within the margin. Agreement between methods doesn't show that they're right.", "quantities": [{"quantity": "the adsorption energy, in eV", "methods_and_checks": ["Plane-wave PAW DFT on slabs in the DFT code, with no zero-point terms. A learned potential proposed the structures, r²SCAN+rVV10 converged them, and any other method is a single point on those. This sort of step missed our check against measurements. Against 2 measured activation energies of water's and methanol's sticking on Si(001), with zero-point terms added, r²SCAN+rVV10 was off by 0.45 eV on average (123% of their mean size), and too low in each. On the same structures the error was 0.27 eV (74%) in HSE06-D3(BJ), 0.33 eV (92%) in rev-vdW-DF2, 0.15 eV (40%) in RPBE. An apparent activation energy of sticking is only a rough measure of the saddle's energy from the gas. No precursor was checked. RPBE has no dispersion term, so can put a state that dispersion binds, as it does a large adsorbed molecule, far too high. The methods' agreement is therefore also counted without it."], "members": [{"member": "Cl", "r²SCAN+rVV10": -3.48, "HSE06-D3(BJ)": -3.76, "rev-vdW-DF2": -2.89, "RPBE": -1.05, "ωB97M-V": -3.68}, {"member": "NMe₂", "note": "Its own record lists a doubt. Its path starts with one bond already parted, for which no saddle was located.", "r²SCAN+rVV10": -3.87, "HSE06-D3(BJ)": -4.03, "rev-vdW-DF2": -3.16, "RPBE": -0.06, "ωB97M-V": -4.21}], "agreement": {"margin": 0.03, "all methods but RPBE": {"on_each_member's_sign": {"agree": 2, "disagree": 0}, "on_each_pair's_order": {"agree": 1, "disagree": 0}}, "all methods": {"on_each_member's_sign": {"agree": 2, "disagree": 0}, "on_each_pair's_order": {"agree": 0, "disagree": 1}}, "HSE06-D3(BJ) against r²SCAN+rVV10": {"on_each_member's_sign": {"agree": 2, "disagree": 0}, "on_each_pair's_order": {"agree": 1, "disagree": 0}, "mean_difference": -0.22, "mean_absolute_difference_as_percent_of_the_mean_size": 6.0, "mean_absolute_difference_in_changes_between_members_as_percent_of_their_mean_size": 30.8}, "rev-vdW-DF2 against r²SCAN+rVV10": {"on_each_member's_sign": {"agree": 2, "disagree": 0}, "on_each_pair's_order": {"agree": 1, "disagree": 0}, "mean_difference": 0.65, "mean_absolute_difference_as_percent_of_the_mean_size": 17.7, "mean_absolute_difference_in_changes_between_members_as_percent_of_their_mean_size": 30.8}, "ωB97M-V against r²SCAN+rVV10": {"on_each_member's_sign": {"agree": 2, "disagree": 0}, "on_each_pair's_order": {"agree": 1, "disagree": 0}, "mean_difference": -0.27, "mean_absolute_difference_as_percent_of_the_mean_size": 7.3, "mean_absolute_difference_in_changes_between_members_as_percent_of_their_mean_size": 35.9}, "RPBE against r²SCAN+rVV10": {"on_each_member's_sign": {"agree": 2, "disagree": 0}, "on_each_pair's_order": {"agree": 0, "disagree": 1}, "mean_difference": 3.12, "mean_absolute_difference_as_percent_of_the_mean_size": 84.9, "mean_absolute_difference_in_changes_between_members_as_percent_of_their_mean_size": 353.8}}}, {"quantity": "the reaction energy, in eV", "methods_and_checks": ["Plane-wave PAW DFT on slabs in the DFT code, with no zero-point terms. A learned potential proposed the structures, r²SCAN+rVV10 converged them, and any other method is a single point on those. This sort of step missed our check against measurements. Against 2 measured activation energies of water's and methanol's sticking on Si(001), with zero-point terms added, r²SCAN+rVV10 was off by 0.45 eV on average (123% of their mean size), and too low in each. On the same structures the error was 0.27 eV (74%) in HSE06-D3(BJ), 0.33 eV (92%) in rev-vdW-DF2, 0.15 eV (40%) in RPBE. An apparent activation energy of sticking is only a rough measure of the saddle's energy from the gas. No precursor was checked. RPBE has no dispersion term, so can put a state that dispersion binds, as it does a large adsorbed molecule, far too high. The methods' agreement is therefore also counted without it."], "members": [{"member": "Cl", "r²SCAN+rVV10": -3.19, "HSE06-D3(BJ)": -3.46, "rev-vdW-DF2": -2.61, "RPBE": -0.74, "ωB97M-V": -3.41}, {"member": "NMe₂", "note": "Its own record lists a doubt.", "r²SCAN+rVV10": -4.21, "HSE06-D3(BJ)": -4.44, "rev-vdW-DF2": -3.5, "RPBE": -0.49, "ωB97M-V": -4.47}], "agreement": {"margin": 0.03, "all methods but RPBE": {"on_each_member's_sign": {"agree": 2, "disagree": 0}, "on_each_pair's_order": {"agree": 1, "disagree": 0}}, "all methods": {"on_each_member's_sign": {"agree": 2, "disagree": 0}, "on_each_pair's_order": {"agree": 0, "disagree": 1}}, "HSE06-D3(BJ) against r²SCAN+rVV10": {"on_each_member's_sign": {"agree": 2, "disagree": 0}, "on_each_pair's_order": {"agree": 1, "disagree": 0}, "mean_difference": -0.25, "mean_absolute_difference_as_percent_of_the_mean_size": 6.8, "mean_absolute_difference_in_changes_between_members_as_percent_of_their_mean_size": 3.9}, "rev-vdW-DF2 against r²SCAN+rVV10": {"on_each_member's_sign": {"agree": 2, "disagree": 0}, "on_each_pair's_order": {"agree": 1, "disagree": 0}, "mean_difference": 0.645, "mean_absolute_difference_as_percent_of_the_mean_size": 17.4, "mean_absolute_difference_in_changes_between_members_as_percent_of_their_mean_size": 12.7}, "ωB97M-V against r²SCAN+rVV10": {"on_each_member's_sign": {"agree": 2, "disagree": 0}, "on_each_pair's_order": {"agree": 1, "disagree": 0}, "mean_difference": -0.24, "mean_absolute_difference_as_percent_of_the_mean_size": 6.5, "mean_absolute_difference_in_changes_between_members_as_percent_of_their_mean_size": 3.9}, "RPBE against r²SCAN+rVV10": {"on_each_member's_sign": {"agree": 2, "disagree": 0}, "on_each_pair's_order": {"agree": 0, "disagree": 1}, "mean_difference": 3.08, "mean_absolute_difference_as_percent_of_the_mean_size": 83.4, "mean_absolute_difference_in_changes_between_members_as_percent_of_their_mean_size": 124.5}}}]}